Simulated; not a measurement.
{"formula": "Ca2Au5Si3", "space_group": "Cmc2_1", "property": "Mössbauer parameters", "of": {"nucleus": "197Au"}, "method": {"name": "r²SCAN", "program": "dft", "known_error": "Those of linear gold(I) were 11 to 38% too small, and those of square-planar gold(III) up to 1.9 mm/s off, most of all where the measured one is near zero."}, "notes": ["Spin–orbit coupling is left out, which can move the gradients at and beside Au. In our tests it moved some heavy elements' by next to nothing, and Bi's in Bi₂Se₃ by over half.", "Where the asymmetry is near 1, the signs and Vzz's axis say little.", "The line was fitted to shifts from −1.47 to +2.45 mm/s, so one outside that range may be further off."], "values": {"sites": {"Au1": {"isomer_shift_mm_per_s": null, "quadrupole_splitting_mm_per_s": 2.23, "Vzz_1e21_V_per_m2": 21.0, "asymmetry": 0.15, "Vzz_axis": "at 50° to its shortest bond (to Si)"}, "Au2": {"isomer_shift_mm_per_s": null, "quadrupole_splitting_mm_per_s": 2.12, "Vzz_1e21_V_per_m2": 17.4, "asymmetry": 0.97}, "Au3": {"isomer_shift_mm_per_s": null, "quadrupole_splitting_mm_per_s": 2.98, "Vzz_1e21_V_per_m2": 25.8, "asymmetry": 0.75, "Vzz_axis": "at 69° to its shortest bond (to Si)"}, "Au4": {"isomer_shift_mm_per_s": null, "quadrupole_splitting_mm_per_s": -2.12, "Vzz_1e21_V_per_m2": -19.7, "asymmetry": 0.26, "Vzz_axis": "at 16° to its shortest bond (to Si)"}, "Au5": {"isomer_shift_mm_per_s": null, "quadrupole_splitting_mm_per_s": 3.07, "Vzz_1e21_V_per_m2": 26.8, "asymmetry": 0.71, "Vzz_axis": "at 90° to its shortest bond (to Si)"}}}, "structure": {"cell": {"a": 4.384, "b": 24.742, "c": 7.059}, "sites": [["Ca", "4a", 0, 0.019, 0], ["Ca", "4a", 0, 0.3236, 0.0206], ["Au", "4a", 0, 0.1011, 0.3287], ["Au", "4a", 0, 0.1803, 0.8805], ["Au", "4a", 0, 0.2233, 0.2517], ["Au", "4a", 0, 0.3793, 0.5535], ["Au", "4a", 0, 0.4483, 0.2017], ["Si", "4a", 0, 0.1009, 0.6792], ["Si", "4a", 0, 0.2764, 0.544], ["Si", "4a", 0, 0.4509, 0.8005]], "relaxed_in": "r²SCAN", "starting_structure": "a calculated one from the Alexandria database"}, "ground_state": {"method": "r²SCAN", "program": "dft", "energy_above_hull_meV_per_atom": 77, "magnetic_order": "none"}, "notes_on_the_results": {"notes": ["The parameters are for atoms at rest. Velocities are for the γ ray of 77.3 keV. The splitting has the sign of eQVzz, for the ground level's tabulated quadrupole moment Q of +547 mb (Stone, IAEA, INDC(NDS)-0833, 2021). A site's number counts its element's sites in the structure's order.", "At Au1 the isomer shift comes out as +3.71 mm/s.", "At Au2 the isomer shift comes out as +2.69 mm/s.", "At Au2 the asymmetry is so near 1 that the quadrupole splitting and Vzz have no sign.", "At Au3 the isomer shift comes out as +4.34 mm/s.", "At Au4 the isomer shift comes out as +1.77 mm/s.", "At Au5 the isomer shift comes out as +4.24 mm/s.", "By Löwdin's projections in the DFT code, Au1's d orbitals hold 9.60 electrons, and dxy + dx²−y² − (dxz + dyz)/2 − dz² is −0.04, with z along the axis of Vzz; Au3's d orbitals hold 9.61 electrons, and dxy + dx²−y² − (dxz + dyz)/2 − dz² is −0.08, with z along the axis of Vzz; Au5's d orbitals hold 9.55 electrons, and dxy + dx²−y² − (dxz + dyz)/2 − dz² is −0.04, with z along the axis of Vzz. These counts move charge from anions to cations, so they compare only between sites with like neighbours, and to about 0.03 electron. A positive imbalance makes Vzz more positive, but uneven p orbitals, which aren't counted, often outweigh it.", "The isomer shift is against a source in Pt, from the density at the nucleus by a straight line that is fitted to the measured shifts of 12 sites. It misses those by nearly a fifth of their range, so the shift isn't given as a value."]}, "run_times": {"this_property": ["r²SCAN single point with electric field gradients (20 atoms, 560 k-points): 6.7 min on 4 vCPUs (Intel Xeon).", "r²SCAN single point with electric field gradients on a coarser k-mesh as a check (20 atoms, 288 k-points): 2.4 min on 4 vCPUs (Intel Xeon).", "r²SCAN single point (20 atoms, 288 k-points): 37 s on 16 vCPUs (AMD EPYC).", "Together these used 46 vCPU-minutes."]}}